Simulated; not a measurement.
{"material": "amorphous Sb₁₅Si₁₄Se₇₁", "nominal_atomic_percent": {"Sb": 15.0, "Se": 71.0, "Si": 14.0}, "how_its_cells_were_made": "A learned potential (a NEP) cooled 6 melts of about 100 atoms (starting temperature 1200 K) at 0.7 K/ps, under 0.3 GPa, and another, PET-MAD, annealed them. VASP, in r²SCAN+rVV10 without spin, then relaxed each glass's atoms and volume at 0 K. The melts were cooled under a load, which was chosen to bring six trial glasses near their measured densities. So fast a quench leaves more disorder than a real glass has, and the composition may really crystallise or unmix.", "cells": 6, "density": {"method": "The volume that VASP's r²SCAN+rVV10 gave after the learned potential's quench.", "known_error": "It was about 4% under the measured density in 32 chalcogenide glasses and films.", "g_per_cm3": 4.25}, "thermal_conductivity": {"method": "Calculated by the harmonic theory of Allen and Feldman, in r²SCAN+rVV10 without spin, by our plane-wave PAW DFT code. That relaxed each cell's atoms again at its volume, to 0.003 eV/Å, and found its force constants by perturbation theory, at 300 eV and Γ. They were interpolated to 4×4×4 wavevectors, with the long-ranged forces of the Born charges. Those forces are left out in cells 1, 3, 4 and 6, where the filled and empty levels at that k-point, which may be a defect's, lie within 0.5 eV, and the levels there are smeared by 0.05 eV. A mode's diffusivity sums its couplings to the others by the heat flux, and we gave that sum's delta function a Gaussian's standard deviation of 0.38 to 0.41 meV, which is four spacings of the lower half of the modes. The modes have Bose–Einstein statistics, and the structure is frozen at every temperature. Anharmonicity, the long free paths of sound waves, any electrons' heat and a film's interfaces are left out.", "known_error": "It usually reads low, and it failed its check on changes. For about 35 chalcogenide glasses and films at room temperature, it gave a median of about 0.75 of the measured value, and 0.6 to 1.15 for eight in ten. Most bulk selenides read about 0.7, as did Ge₂Sb₂Te₅, the best-measured film, while one laboratory's films and two Te-rich glasses mostly read high. It followed the changes among bulk Ge–Ga–Se glasses, but among like tellurides it did worse than assuming none. Other temperatures are unchecked, and many such glasses soften or crystallise below 600 K.", "numerical_tests": "In tests on about ten chalcogenide cells, another k-point moved the value at 300 K by up to 4%, and the recommended 500 eV by about 1% at most. Leaving out the Born charges' forces lowered it by 2 to 6%. VASP's force constants, with our own sum, gave 7% more in one cell. Twice the atoms moved GeSe₂'s by −1 ± 3%.", "cautions": ["Some of these results are doubtful; see the notes after them."], "at_300_k_w_per_m_k": 0.131, "its_standard_error_over_the_cells": 0.002, "by_cell_at_300_k_w_per_m_k": {"1": 0.125, "2": 0.124, "3": 0.131, "4": 0.131, "5": 0.139, "6": 0.133}, "thermal_diffusivity_at_300_k_mm2_per_s": 0.104, "by_temperature_w_per_m_k": {"100 K": 0.119, "150 K": 0.125, "200 K": 0.128, "250 K": 0.13, "300 K": 0.131, "400 K": 0.131, "500 K": 0.132, "600 K": 0.132}, "notes_on_the_results": {"cautions": ["In cell 3, some interpolated modes away from Γ are imaginary, and are left out."]}}, "minimum_thermal_conductivity": {"method": "Cahill and Pohl's formula, for comparison, with the speeds of sound from Voigt's averages of VASP's r²SCAN+rVV10 elastic constants. For those a learned potential proposed how the ions follow a strain.", "known_error": "It reads high. For about 35 chalcogenides, the value at 300 K was a median 1.3 times the measured one, and 1.1 to 2.1 for eight in ten. Such cells' Young's moduli average about 14% under the measured ones, so the speeds are probably a little low.", "longitudinal_and_transverse_speeds_km_per_s": [2.18, 1.15], "at_300_k_w_per_m_k": 0.25, "at_high_temperature_w_per_m_k": 0.26}, "thermodynamics": {"method": "Our harmonic sums over the same r²SCAN+rVV10 modes of our DFT code, at constant volume.", "known_error": "They weren't checked against measurements. They leave out anharmonicity, expansion, the glass transition and the configurational entropy.", "heat_capacity_j_per_g_k": {"100 K": 0.213, "150 K": 0.253, "200 K": 0.275, "250 K": 0.288, "300 K": 0.296, "400 K": 0.305, "500 K": 0.31, "600 K": 0.313}, "vibrational_entropy_at_300_k_j_per_k_and_mole_of_atoms": 40.6, "zero_point_energy_mev_per_atom": 29.9}, "vibrations": {"method": "Our sums over the same harmonic r²SCAN+rVV10 modes and Allen–Feldman diffusivities of our DFT code, with the cells pooled. A participation ratio is 1 where all atoms share a mode's energy equally.", "known_error": "They weren't checked against measurements. In four cells of various glasses, VASP's wavenumbers agreed within about 5 cm⁻¹ (root mean square). So small a cell describes the lowest band poorly, and overstates a localised mode's participation ratio.", "columns": ["per cent of the modes", "their mean diffusivity in mm²/s", "per cent of the conductivity at 300 K", "their mean participation ratio at Γ", "per cent of the infrared intensity at Γ, by the Born charges of cells 2 and 5"], "by_wavenumber_per_cm": {"0 to 50": [17.4, 0.283, 51.0, 0.43, 1.6], "50 to 100": [24.5, 0.134, 33.6, 0.4, 6.4], "100 to 150": [16.2, 0.051, 8.4, 0.25, 8.3], "150 to 200": [10.1, 0.027, 2.6, 0.11, 15.3], "200 to 250": [13.7, 0.019, 2.4, 0.13, 8.8], "250 to 300": [4.2, 0.003, 0.1, 0.04, 1.5], "300 to 350": [1.3, 0.002, 0.0, 0.03, 1.9], "350 to 400": [2.9, 0.014, 0.3, 0.05, 18.1], "400 to 450": [6.6, 0.024, 1.2, 0.05, 30.1], "450 to 500": [3.2, 0.011, 0.3, 0.05, 8.1]}}, "run_times": ["r²SCAN+rVV10 relaxation, perturbation theory and Allen–Feldman sums in our DFT code, 4 runs (97 to 103 atoms): 867 to 1,073 s each on 16 vCPUs (AMD EPYC).", "r²SCAN+rVV10 relaxation, perturbation theory with a field and Allen–Feldman sums in our DFT code, 2 runs (97 to 103 atoms): 1,193 to 2,811 s each on 16 vCPUs (AMD EPYC)."]}